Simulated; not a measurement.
{"property": "hyperfine couplings of a paramagnetic defect, as ESR and ENDOR would see them", "host": "polar orthorhombic HfO₂", "formula": "HfO2", "defect": "Y on a site of Hf next to a vacancy of O", "symbol": "Y_Hf–v_O", "charge": 0, "spin_S": "1/2", "lies_on": "site 1 of O's 2 kinds (3 Hf at a mean 2.10 Å in the crystal)", "method": "Every coupling is calculated by DFT, and not measured, in the plane-wave PAW program VASP 6.6.1 (a patched build), with the tensors as in Szász, Hornos, Marsman and Gali (Phys. Rev. B 88, 075202). Each is under its method's name: the screened hybrid HSE06; DD-PBE0, an unscreened hybrid with a share of 1/ε∞ = 0.212 of exact exchange (with ε∞ from r²SCAN in our DFT code); the meta-GGA r²SCAN; or the GGA PBEsol. With less exact exchange a trapped carrier tends to spread further. The cell has 144 sites, on r²SCAN's lattice from our DFT code, with the Γ point alone, a cutoff of 400 eV and the PAW files Hf_sv, O and Y_sv. The starting structure and the spin came from an earlier search over sites, shapes and spins, in r²SCAN and HSE06 in our DFT code. HSE06 relaxed it at that spin, aiming at forces under 0.05 eV/Å. Each method was then made self-consistent at that one structure and spin, from HSE06's orbitals. The contact term includes VASP's perturbative term for the core's polarisation at O, which VASP finds with a GGA's potential in every method. It leaves out the frozen core's polarisation at Hf and Y. No quadrupole coupling is given for Hf, as the field gradient there depends too much on the PAW file or on spin–orbit coupling. The calculation is scalar-relativistic, with no spin–orbit coupling, and so has no g shift and no orbital term. It has no vibrations either. Nuclear spins, moments and abundances are from EasySpin's table, after Stone (IAEA INDC(NDS)-0658 and 0650).", "lab_check": "Couplings of a host's own d metal, or of a guest like it, with spin in its d shell are hardly checked, and may be as poor as those of other transition metals. For transition-metal guests' own nuclei, the method missed its check against 28 measured couplings: HSE06's median error in a coupling's size was 39%, with 8 within 30%. DD-PBE0's was 39%, r²SCAN's 51% and PBEsol's 48%. Even the 16 d³ and d⁵ ions of V to Fe, which have little orbital moment, were all too small in size in HSE06, by 30 to 57%. The 5 d⁷ and d⁸ ions of Co, Ni and Cu, whose orbital term is left out, were all too large, by 15 to 216%. For nuclei other than transition-metal guests' own, the method passed its check against 73 measured couplings of 45 centres: HSE06's median error in a coupling's size was 7%, with 65 within 30%. DD-PBE0's was 7%, r²SCAN's 10% and PBEsol's 19%. HSE06's median error in 16 measured quadrupole couplings' sizes was 8%, and 58 of 71 centres had the point group of their source's model. Signs weren't checked, and many of the measured values were read from abstracts or from others' tables. Another 8 measured centres have no finished calculation.", "known_error": "In tests in HSE06 on a few centres, the largest coupling of the atom with the most spin changed by up to 7% in a cell twice as large (5 centres, in SiC, AlN, Si₃N₄ and HfO₂), by up to 3% with a higher cutoff and finer grids (9 centres), and by under 1% when relaxed further (10). In the first two of those tests, weaker couplings changed by up to 11% and 6%. All of those were at the Γ point. For five more centres in smaller cells of InGaZnO₄, In₂O₃ and ZnO, three of them at a mean-value point, the higher cutoff and finer grids changed none by over 4%. In narrower gaps the spin reaches further, and the errors are larger: for Se⁺ in Si, in PBEsol, 512 sites on a mesh changed the nearest Si's coupling by about 20%, and a weaker one by over a factor of two. Each PAW file was tested on a few small radicals or free ions, against all-electron X2C in PySCF in the same functional, with the coupling's operator by our own code. Each isotope below has VASP's error in a for the worst test with s-like spin, and for the worst with pure p or d spin, whose a comes from polarisation alone, where there was such a test. Those errors are percentages of the all-electron HSE06 value, and a positive one lies on the side away from zero. With p or d spin, much of r²SCAN's and PBEsol's difference from HSE06 in a is this error in the core's treatment, so b and the atoms' spins compare the functionals more fairly. The field gradients weren't tested in that way. Quadrupole couplings of B, Zn, Ga, Ge and In may be somewhat off. Searching 61 defects again, with three times the random moves, found a lower state at 7 of their 183 stable charges (4%).", "definitions": "Couplings are for H = S·A·I, with the state's whole spin S, and include the sign of the isotope's magnetic moment. The isotropic part a is the contact term. The axial part b is half of the dipolar principal value of largest size, so an axial tensor has a + 2b along its axis and a − b across it. At g = 2, 28.0 MHz splits a line by 1 mT. Vzz is the electric field gradient's principal value of largest size, and η is |Vxx − Vyy|/|Vzz|. In the methods other than HSE06, b and Vzz are from the principal values whose axes lie nearest to HSE06's. An atom's spin is the net spin, in electrons, of all the space that is nearer to it than to any other atom, so a vacancy's is shared among its neighbours. The parts by angular momentum are those within its PAW sphere, which misses much of a diffuse orbital and can take in some of a neighbour's. Places are in Å from the defect's middle. They and the axes are in the Cartesian frame of the primitive cell below. A small v is a vacancy.", "notes": ["Spin lies in the d shell of Hf. Except in high-spin d⁵ and octahedral d³, the missing orbital term can change its couplings by up to a factor of three, or even their sign.", "In the search for starts this host's cell held electrons even around isovalent Zr, so a weakly held electron may be partly the host's own."], "structure_in_HSE06": {"in_words": "One Y lies on a 7-fold site of Hf, with 7 O at 2.21 to 3.01 Å. A 3-fold site of O is empty, 1.98 Å from the Y.", "atoms_as_element_x_y_z_spin": ["Y 0.41 -0.83 0.37 0.20", "O -1.00 -1.93 1.66 0.00", "O 2.21 0.21 -0.45 0.03", "Hf 0.14 1.87 -2.28 0.24", "Hf -2.25 1.87 0.38 0.17", "O 1.05 0.17 2.28 0.01", "O 1.57 -2.29 -0.96 0.00", "O 1.71 -2.25 1.65 0.01", "O -1.17 -1.90 -0.96 0.02", "O -1.13 3.06 -0.94 0.07", "O -2.96 0.14 -0.39 0.04", "O -1.55 0.76 2.03 0.04", "O 1.47 2.80 -0.93 0.03", "O -1.61 0.83 -2.89 0.04", "O 0.97 0.13 -2.89 0.02"]}, "spin_on_all_atoms_by_element": {"HSE06": {"Hf": 0.44, "O": 0.35, "Y": 0.2}, "DD-PBE0": {"Hf": 0.44, "O": 0.36, "Y": 0.2}, "r²SCAN": {"Hf": 0.44, "O": 0.36, "Y": 0.2}, "PBEsol": {"Hf": 0.44, "O": 0.36, "Y": 0.2}}, "isotopes": {"⁸⁹Y": {"I": "1/2", "γ/2π_MHz/T": -2.095, "natural_abundance_percent": 100.0, "tests_on_radicals": {"with pure d spin": "none", "with s-like spin": {"all_electron_a_in_HSE06_MHz": -782, "VASP's_error_percent": {"HSE06": 3, "r²SCAN": 4, "PBEsol": 3}}, "VASP's_error_in_b_in_HSE06_percent": 8}}, "¹⁷⁷Hf": {"I": "7/2", "γ/2π_MHz/T": 1.728, "Q_barn": 3.37, "natural_abundance_percent": 18.6, "tests_on_radicals": {"with pure d spin": "none", "with s-like spin": {"all_electron_a_in_HSE06_MHz": 511, "VASP's_error_percent": {"HSE06": 10, "r²SCAN": 10, "PBEsol": 12}}, "VASP's_error_in_b_in_HSE06_percent": -7}}, "¹⁷O": {"I": "5/2", "γ/2π_MHz/T": -5.774, "Q_barn": -0.0256, "natural_abundance_percent": 0.038, "tests_on_radicals": {"with s-like spin": {"all_electron_a_in_HSE06_MHz": -275, "VASP's_error_percent": {"HSE06": 3, "r²SCAN": 15, "PBEsol": 6}}, "with pure p spin": {"all_electron_a_in_HSE06_MHz": -58.8, "VASP's_error_percent": {"HSE06": 5, "r²SCAN": 69, "PBEsol": 19}}, "VASP's_error_in_b_in_HSE06_percent": 2}}}, "about_the_shells": "No symmetry was imposed on the runs. The approximate point group has those of the crystal's operations that keep the nearby atoms within 0.07 Å (0.2 Å in a flexible network, if its bonds match), and the main spins and their couplings within 15%, in HSE06 or on a mesh if one was run. Spins and tensors are averaged over it, since the supercell and its k-point often have less symmetry than the defect. Where they split like nuclei by more than that, the group found is too low. A shell is the nuclei of one element that lie about as far from the defect's middle and whose principal values match within about 5% of the largest, by symmetry or by chance. Its values are their mean, and its place, neighbours and axis are those of one of them. Only the defect's own atoms, those with the most spin and the most strongly coupled are given, and none that lies nearly as close to the defect's image in the next cell. The values are for one frozen structure, whose spin can be gathered on fewer atoms than ESR finds. A real centre that hops or tunnels between like distortions shows their average, and one on another of the host's sites may differ.", "approximate_point_group": "C1", "shells": [{"nucleus": "⁸⁹Y", "count": 1, "role": "the defect's own", "place_Å": "0.41 -0.83 0.37", "from_the_nearest_atom_with_the_most_spin_Å": 3.79, "neighbours": "7 O at 2.21 to 3.01 Å", "spin_on_each_atom": {"HSE06": 0.205, "DD-PBE0": 0.204, "r²SCAN": 0.202, "PBEsol": 0.197}, "spin_in_its_sphere_in_HSE06": {"s": 0.015, "p": 0.045, "d": 0.058, "f": 0.003}, "isotropic_a_MHz": {"HSE06": -75.0, "DD-PBE0": -75.2, "r²SCAN": -78.6, "PBEsol": -74.5}, "axial_b_MHz": {"HSE06": -6.38, "DD-PBE0": -6.42, "r²SCAN": -7.08, "PBEsol": -6.14}, "principal_values_in_HSE06_MHz": [-87.8, -68.9, -68.4], "axis_of_b_in_HSE06": "-0.46 0.80 -0.39"}, {"nucleus": "¹⁷⁷Hf", "count": 1, "role": "the one with the most spin in HSE06", "place_Å": "0.14 1.87 -2.28", "neighbours": "6 O at 2.03 to 2.20 Å", "spin_on_each_atom": {"HSE06": 0.242, "DD-PBE0": 0.24, "r²SCAN": 0.243, "PBEsol": 0.231}, "spin_in_its_sphere_in_HSE06": {"s": 0.004, "p": 0.007, "d": 0.1}, "isotropic_a_MHz": {"HSE06": 142, "DD-PBE0": 142, "r²SCAN": 146, "PBEsol": 146}, "axial_b_MHz": {"HSE06": 10.8, "DD-PBE0": 10.9, "r²SCAN": 10.2, "PBEsol": 10.8}, "principal_values_in_HSE06_MHz": [163, 132, 130], "axis_of_b_in_HSE06": "-0.11 -0.67 0.73"}, {"nucleus": "¹⁷⁷Hf", "count": 1, "place_Å": "-2.25 1.87 0.38", "from_the_nearest_atom_with_the_most_spin_Å": 3.57, "neighbours": "6 O at 2.02 to 2.22 Å", "spin_on_each_atom": {"HSE06": 0.165, "DD-PBE0": 0.164, "r²SCAN": 0.163, "PBEsol": 0.16}, "spin_in_its_sphere_in_HSE06": {"s": 0.002, "p": 0.005, "d": 0.058}, "isotropic_a_MHz": {"HSE06": 68.4, "DD-PBE0": 68.5, "r²SCAN": 68.5, "PBEsol": 72.3}, "axial_b_MHz": {"HSE06": 9.07, "DD-PBE0": 9.17, "r²SCAN": 8.85, "PBEsol": 9.24}, "principal_values_in_HSE06_MHz": [86.6, 60.5, 58.2], "axis_of_b_in_HSE06": "0.77 -0.53 -0.35"}, {"nucleus": "¹⁷O", "count": 1, "place_Å": "-1.13 3.06 -0.94", "from_the_nearest_atom_with_the_most_spin_Å": 2.2, "neighbours": "4 Hf at 2.09 to 2.33 Å", "spin_on_each_atom": {"HSE06": 0.075, "DD-PBE0": 0.075, "r²SCAN": 0.074, "PBEsol": 0.071}, "spin_in_its_sphere_in_HSE06": {"s": 0.002, "p": 0.019}, "isotropic_a_MHz": {"HSE06": -16.2, "DD-PBE0": -15.9, "r²SCAN": -19.1, "PBEsol": -13.4}, "core's_part_of_a_in_HSE06_MHz": 3.22, "axial_b_MHz": {"HSE06": -4.82, "DD-PBE0": -4.84, "r²SCAN": -5.22, "PBEsol": -4.45}, "principal_values_in_HSE06_MHz": [-25.8, -11.4, -11.3], "axis_of_b_in_HSE06": "-0.47 0.82 -0.32", "quadrupole_coupling_eQVzz/h_MHz": {"HSE06": 0.96, "DD-PBE0": 0.96, "r²SCAN": 1.0, "PBEsol": 0.93}, "η_in_HSE06": 0.99}, {"nucleus": "¹⁷⁷Hf", "count": 1, "place_Å": "-2.52 4.17 -2.18", "from_the_nearest_atom_with_the_most_spin_Å": 3.51, "neighbours": "7 O at 2.04 to 2.26 Å", "spin_on_each_atom": {"HSE06": 0.005, "DD-PBE0": 0.005, "r²SCAN": 0.006, "PBEsol": 0.007}, "spin_in_its_sphere_in_HSE06": {"s": 0.001, "d": 0.004}, "isotropic_a_MHz": {"HSE06": 19.8, "DD-PBE0": 20.2, "r²SCAN": 20.1, "PBEsol": 23.2}, "axial_b_MHz": {"HSE06": 0.58, "DD-PBE0": 0.59, "r²SCAN": 0.59, "PBEsol": 0.61}, "principal_values_in_HSE06_MHz": [20.9, 19.5, 18.9], "axis_of_b_in_HSE06": "0.84 -0.42 0.34"}, {"nucleus": "¹⁷O", "count": 1, "place_Å": "-1.55 0.76 2.03", "from_the_nearest_atom_with_the_most_spin_Å": 4.76, "neighbours": "3 Hf at 2.07 to 2.16 Å and 1 Y at 3.01 Å", "spin_on_each_atom": {"HSE06": 0.041, "DD-PBE0": 0.042, "r²SCAN": 0.041, "PBEsol": 0.042}, "spin_in_its_sphere_in_HSE06": {"s": 0.001, "p": 0.014}, "isotropic_a_MHz": {"HSE06": -10.4, "DD-PBE0": -10.3, "r²SCAN": -12.3, "PBEsol": -9.11}, "core's_part_of_a_in_HSE06_MHz": 2.42, "axial_b_MHz": {"HSE06": -3.32, "DD-PBE0": -3.35, "r²SCAN": -3.65, "PBEsol": -3.08}, "principal_values_in_HSE06_MHz": [-17.0, -7.12, -6.99], "axis_of_b_in_HSE06": "0.71 -0.18 -0.68", "quadrupole_coupling_eQVzz/h_MHz": {"HSE06": 1.33, "DD-PBE0": 1.3, "r²SCAN": 1.24, "PBEsol": 1.14}, "η_in_HSE06": 0.98}, {"nucleus": "¹⁷O", "count": 1, "place_Å": "-2.96 0.14 -0.39", "from_the_nearest_atom_with_the_most_spin_Å": 4.02, "neighbours": "3 Hf at 2.02 to 2.21 Å", "spin_on_each_atom": {"HSE06": 0.039, "DD-PBE0": 0.039, "r²SCAN": 0.038, "PBEsol": 0.036}, "spin_in_its_sphere_in_HSE06": {"s": 0.001, "p": 0.009}, "isotropic_a_MHz": {"HSE06": -8.71, "DD-PBE0": -8.63, "r²SCAN": -10.0, "PBEsol": -7.41}, "core's_part_of_a_in_HSE06_MHz": 1.4, "axial_b_MHz": {"HSE06": -2.17, "DD-PBE0": -2.17, "r²SCAN": -2.49, "PBEsol": -1.85}, "principal_values_in_HSE06_MHz": [-13.0, -6.67, -6.43], "axis_of_b_in_HSE06": "0.96 -0.12 -0.24", "quadrupole_coupling_eQVzz/h_MHz": {"HSE06": 1.78, "DD-PBE0": 1.74, "r²SCAN": 1.65, "PBEsol": 1.56}, "η_in_HSE06": 0.43}, {"nucleus": "¹⁷O", "count": 1, "place_Å": "-3.56 2.81 1.62", "from_the_nearest_atom_with_the_most_spin_Å": 5.46, "neighbours": "4 Hf at 2.04 to 2.25 Å", "spin_on_each_atom": {"HSE06": 0.009, "DD-PBE0": 0.01, "r²SCAN": 0.01, "PBEsol": 0.011}, "spin_in_its_sphere_in_HSE06": {"s": 0.001, "p": 0.007}, "isotropic_a_MHz": {"HSE06": -9.59, "DD-PBE0": -9.58, "r²SCAN": -10.1, "PBEsol": -9.82}, "core's_part_of_a_in_HSE06_MHz": 1.03, "axial_b_MHz": {"HSE06": -1.54, "DD-PBE0": -1.57, "r²SCAN": -1.69, "PBEsol": -1.61}, "principal_values_in_HSE06_MHz": [-12.7, -8.07, -8.04], "axis_of_b_in_HSE06": "-0.49 0.52 0.70", "quadrupole_coupling_eQVzz/h_MHz": {"HSE06": -1.12, "DD-PBE0": -1.12, "r²SCAN": -1.13, "PBEsol": -1.07}, "η_in_HSE06": 0.39}], "agreement_between_methods": {"about": "Each is against HSE06. The overlap is 1 − Σ|s − s′|/Σ(|s| + |s′|) over all atoms, and is 1 where their spins are the same. The counts and the mean are over the shells above that have a principal value of 5 MHz or more in HSE06, and the mean is of the changes' sizes, in the principal value whose axis lies nearest to that of HSE06's largest. DD-PBE0 has nearly HSE06's share of exact exchange in this host, so their agreement is little test.", "DD-PBE0": {"overlap_of_the_atoms'_spins": 1.0, "shells_with_the_same_sign_of_a": "8 of 8", "same_strongest_shell": true, "mean_change_in_the_largest_principal_value_percent": 1}, "r²SCAN": {"overlap_of_the_atoms'_spins": 0.99, "shells_with_the_same_sign_of_a": "8 of 8", "same_strongest_shell": true, "mean_change_in_the_largest_principal_value_percent": 7}, "PBEsol": {"overlap_of_the_atoms'_spins": 0.97, "shells_with_the_same_sign_of_a": "8 of 8", "same_strongest_shell": true, "mean_change_in_the_largest_principal_value_percent": 8}}, "host_crystal": {"space_group": "Pca2_1", "primitive_cell_Å": ["0.0000 5.0301 0.0000", "0.0000 0.0000 5.0588", "5.2461 0.0000 0.0000"], "supercell_matrix": [[-2, 1, -1], [1, -2, -1], [-1, -2, 1]], "nearest_image_Å": 12.4}, "run_times": ["a rough start in PBEsol or PBEsol+U, an HSE06 relaxation, and the couplings in HSE06 and then in the three other methods, in VASP (143 atoms): 7,411 s on 16 vCPUs (AMD EPYC)."]}